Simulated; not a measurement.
{"formula": "PtSe2", "space_group": "P-3m1", "property": "the band gap as a Kohn–Sham gap plus an explicit derivative discontinuity", "method": {"name": "the GLLB-SC potential, starting from the crystal as relaxed in r²SCAN+rVV10", "program": "GPAW 26.7.0", "run_in": "GLLB-SC", "in_general": "Kuisma and colleagues' potential (2010) models exact exchange, and jumps when an electron is added. It runs self-consistently on the ground state's structure, in any antiferromagnetic order, without spin–orbit coupling. Against measured gaps (Tran and Blaha's list, 2017), at measured cells, ours err by 0.35 eV without bias for 29 common s–p semiconductors. They average 0.8 eV too high for 19 wide-gap insulators, and 0.9 too low for four copper(I) compounds. GPAW gives the levels and the discontinuity, and our own scripts find the band edges. Any check in JDFTx uses pseudopotentials from an atomic solver of our own, since it can't read GPAW's files."}, "values": {"band_gap_in_GLLB-SC_in_eV": 0, "excess_of_the_least_direct_gap_over_the_band_gap_in_GLLB-SC_in_eV": null}, "structure": {"cell": {"a": 3.729, "c": 5.271}, "sites": [["Pt", "1a", 0, 0, 0], ["Se", "2d", "1/3", "2/3", 0.2464]], "relaxed_in": "r²SCAN+rVV10", "starting_structure": "a measured one from the Crystallography Open Database"}, "notes_on_the_results": {"notes": ["Band gap in GLLB-SC, by GPAW, on the structure that r²SCAN+rVV10 gave: none, as the valence and conduction bands overlap, by at least 0.41 eV. The valence bands' top is at Γ, and the conduction bands' bottom at a point near k = (0, 0.28, 0.3). Here k is in the reciprocal axes of the conventional cell.", "With no gap between the Kohn–Sham levels, there is no derivative discontinuity to add.", "Band gap in r²SCAN+rVV10 itself, by our DFT code in the ground state: none, as the valence and conduction bands overlap, by at least 0.22 eV. The valence bands' top is at Γ, and the conduction bands' bottom at a point near k = (0, 0.29, 0.3)."]}, "run_times": {"this_calculation": ["GPAW, GLLB-SC ground state and band-edge search (3 atoms, 450 k-points): 53 s on 16 vCPUs (Intel Xeon)."]}}